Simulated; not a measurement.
{"material": "amorphous B₅₂Si₄₈ oxide", "family": "silicate glasses and oxynitrides", "design": {"base": "B", "second": "Si", "second_percent": 48, "third": null, "third_percent": 0, "fourth": null, "fourth_percent": 0, "nitrogen": 0}, "nominal_atomic_percent": {"B": 18.98, "O": 63.5, "Si": 17.52}, "method": "One cell of this glass, which learned potentials quenched from the melt and DFT then relaxed. One cell's values scatter about the glass's. Springs kept the hot anions from pairing. So fast a quench leaves more disorder than a real glass has, and the composition may really crystallise or unmix. VASP then calculated the cells in r²SCAN+rVV10 at one k-point, without spin. A cell counts as relaxed if no force is over 0.15 eV/Å. A learned potential proposes how the ions follow a strain or a field, and directions in which it slides are pinned. That can leave one cell's modulus a fifth too high. The moduli are Voigt's averages, an upper bound. Neighbours are counted within 1.32 times the cation's usual distance to its three nearest anions, and their means are over the cations. The mean bond length averages each kind of bond's median. The formation energy is from the elements' crystals and molecules, whose runs had their own cutoff and k-meshes, with no correction. The electrons' responses are plain r²SCAN's. The spectrum is of independent electrons on a finer mesh, with the empty bands raised by HSE06's shift. Tauc's line is fitted where α is 30,000 to 200,000 per cm, and no gap is given where it ends well below the cells' lowest transitions. The index is at 633 nm, from ε∞ in a finite field, with that spectrum's dispersion.", "check_against_measurements": {"summary": "Against measurements on dense films and bulk glasses of oxides and oxynitrides, this method's mean error, and its root-mean-square error in a change, were: density 1% low and 5% (45 cases); Young's modulus 18% low and 21% (29 cases); index 1% high and 3% (34 cases); dielectric constant κ 3% low and 37% (76 cases); Tauc gap 13% low and 23% (31 cases, and 1 with no value). Over amorphous materials of all sorts, they were 1% high and 2% for 50 bond lengths, and 1% high and 13% for 53 coordination numbers. No formation energy or thermal conductivity was compared.", "properties": {"density": {"bar": "met", "least_change_taken_as_resolved": "12%"}, "Young's modulus": {"bar": "missed, with an error in a change of 21% (23% among films), against a bar of 11% and 64% for predicting no change", "least_change_taken_as_resolved": "26%"}, "refractive index": {"bar": "missed, with an error in a change of 4.1% among films, against a bar of 3.5% and 19% for predicting no change", "least_change_taken_as_resolved": "7%"}, "dielectric constant κ": {"bar": "missed, with an error in a change of 37% (45% among films), against a bar of 15% and 90% for predicting no change", "least_change_taken_as_resolved": "57%"}, "Tauc gap": {"bar": "missed, with an error in a change of 23%, against a bar of 9% and 39% for predicting no change", "least_change_taken_as_resolved": "26%"}, "mean bond length": {"bar": "missed, with an error in a change of 2.7% among films, against a bar of 2% and 22% for predicting no change", "least_change_taken_as_resolved": "4%"}, "mean coordination number": {"bar": "missed, with an error in a change of 13% (15% among films), against a bar of 10% and 69% for predicting no change", "least_change_taken_as_resolved": "17%"}}}, "atoms_in_the_cell": {"B": 18, "O": 61, "Si": 17}, "density_g_per_cm3": 2.186, "youngs_modulus_gpa": 51.675, "mean_coordination": 3.486, "mean_bond_length_angstrom": 1.508, "formation_energy_ev_per_atom": -2.76, "static_dielectric_constant": 3.794, "refractive_index": 1.493, "tauc_gap_ev": 7.94, "bulk_modulus_gpa": 26.861, "shear_modulus_gpa": 21.908, "electronic_dielectric_constant": 2.207, "hse06_gap_between_levels_at_gamma_ev": 7.466, "failures": [], "structure_from_the_learned_potential": {"cubic_cell_side_angstrom": 10.779, "positions_angstrom": {"B": [[8.165, 9.059, 7.717], [0.827, 3.738, 9.551], [2.815, 1.848, 2.399], [8.921, 9.053, 5.43], [3.09, 2.16, 6.727], [9.008, 3.28, 4.009], [10.484, 0.787, 7.807], [0.347, 4.203, 5.023], [0.046, 10.126, 3.893], [2.381, 2.745, 0.354], [10.658, 7.07, 8.323], [6.707, 10.232, 9.321], [2.296, 7.086, 7.232], [0.847, 6.22, 1.044], [1.197, 0.734, 5.717], [0.406, 10.477, 9.995], [4.163, 7.603, 5.892], [4.228, 8.78, 2.343]], "O": [[6.175, 1.104, 2.483], [7.456, 2.828, 9.177], [7.849, 2.292, 0.951], [9.005, 9.529, 6.728], [5.823, 7.978, 0.262], [10.322, 3.306, 4.354], [9.282, 8.485, 0.966], [6.938, 5.829, 5.96], [8.486, 2.114, 3.516], [4.448, 2.16, 6.814], [7.572, 7.847, 7.583], [5.511, 9.634, 8.975], [4.923, 9.609, 3.184], [10.142, 7.85, 9.339], [4.361, 7.428, 2.452], [7.032, 1.657, 6.837], [0.499, 0.116, 8.695], [2.455, 1.214, 5.981], [5.99, 5.616, 3.583], [2.427, 3.157, 7.395], [1.211, 5.163, 1.809], [2.06, 2.868, 2.92], [1.065, 7.414, 7.742], [6.708, 0.474, 10.201], [1.221, 2.753, 10.411], [7.902, 9.84, 8.797], [8.253, 4.411, 4.147], [10.37, 6.13, 0.513], [8.44, 10.716, 2.053], [5.572, 6.858, 8.98], [7.915, 8.182, 5.074], [5.655, 5.21, 0.244], [1.654, 4.791, 9.248], [1.351, 4.856, 4.395], [3.095, 8.043, 6.658], [0.124, 10.055, 2.519], [3.906, 6.717, 4.898], [2.699, 1.613, 1.056], [10.138, 0.007, 0.04], [2.856, 5.834, 7.268], [9.851, 6.037, 7.929], [5.43, 8.045, 6.121], [8.639, 3.723, 7.081], [7.969, 6.527, 10.434], [1.03, 0.038, 4.546], [3.392, 8.193, 9.812], [9.815, 9.431, 4.493], [10.429, 3.645, 8.892], [1.418, 9.718, 10.499], [0.249, 4.43, 6.351], [0.133, 0.984, 6.524], [3.345, 9.289, 1.433], [1.663, 7.298, 0.832], [5.562, 0.73, 4.926], [5.406, 2.639, 10.707], [6.012, 3.424, 5.14], [4.282, 4.315, 8.915], [3.637, 1.146, 3.197], [9.282, 1.305, 8.155], [3.228, 3.834, 0.425], [3.575, 4.989, 2.999]], "Si": [[2.859, 4.523, 8.182], [6.79, 4.784, 4.721], [9.394, 7.273, 10.688], [4.986, 8.259, 9.624], [2.419, 8.616, 0.275], [9.714, 9.99, 1.397], [6.932, 7.429, 6.153], [5.762, 2.001, 5.898], [4.49, 6.21, 3.481], [5.053, 0.428, 3.421], [2.058, 4.477, 2.99], [6.359, 6.542, 10.413], [9.984, 4.479, 7.56], [6.879, 2.051, 10.458], [4.664, 4.037, 10.469], [8.127, 2.351, 7.796], [7.752, 1.372, 2.28]]}}, "structure_relaxed_by_dft": {"cubic_cell_side_angstrom": 10.777, "positions_angstrom": {"B": [[8.181, 9.053, 7.733], [0.816, 3.747, 9.553], [2.817, 1.828, 2.395], [8.938, 9.039, 5.438], [3.094, 2.176, 6.729], [9.006, 3.277, 4.009], [10.482, 0.779, 7.794], [0.353, 4.187, 5.021], [0.058, 10.113, 3.89], [2.371, 2.73, 0.35], [10.643, 7.083, 8.3], [6.711, 10.241, 9.319], [2.291, 7.11, 7.231], [0.854, 6.211, 1.038], [1.207, 0.733, 5.707], [0.399, 10.466, 9.987], [4.164, 7.618, 5.886], [4.235, 8.765, 2.339]], "O": [[6.171, 1.089, 2.486], [7.453, 2.831, 9.179], [7.846, 2.296, 0.961], [9.033, 9.507, 6.743], [5.829, 8.006, 0.251], [10.324, 3.302, 4.341], [9.281, 8.48, 0.967], [6.922, 5.823, 5.976], [8.461, 2.115, 3.528], [4.455, 2.175, 6.82], [7.574, 7.844, 7.602], [5.514, 9.647, 8.958], [4.924, 9.591, 3.19], [10.116, 7.845, 9.328], [4.385, 7.412, 2.431], [7.028, 1.646, 6.847], [0.491, 0.095, 8.683], [2.457, 1.235, 5.975], [5.995, 5.604, 3.587], [2.434, 3.178, 7.395], [1.214, 5.158, 1.813], [2.078, 2.863, 2.916], [1.058, 7.431, 7.735], [6.7, 0.482, 10.205], [1.207, 2.753, 10.407], [7.912, 9.846, 8.807], [8.263, 4.416, 4.164], [10.371, 6.126, 0.504], [8.438, 10.716, 2.052], [5.565, 6.863, 8.976], [7.924, 8.169, 5.093], [5.63, 5.235, 0.264], [1.651, 4.8, 9.254], [1.361, 4.845, 4.396], [3.09, 8.062, 6.644], [0.124, 10.045, 2.512], [3.913, 6.737, 4.884], [2.686, 1.595, 1.05], [10.131, 0.005, 0.036], [2.857, 5.857, 7.281], [9.838, 6.054, 7.881], [5.436, 8.051, 6.129], [8.623, 3.729, 7.078], [7.958, 6.525, 10.438], [1.045, 0.031, 4.537], [3.394, 8.201, 9.8], [9.821, 9.425, 4.493], [10.413, 3.674, 8.893], [1.404, 9.704, 10.504], [0.25, 4.4, 6.352], [0.139, 0.972, 6.514], [3.344, 9.273, 1.432], [1.674, 7.283, 0.817], [5.555, 0.723, 4.933], [5.409, 2.655, 10.718], [6.021, 3.411, 5.137], [4.279, 4.329, 8.929], [3.635, 1.123, 3.193], [9.287, 1.315, 8.141], [3.22, 3.822, 0.434], [3.582, 4.982, 3.001]], "Si": [[2.858, 4.542, 8.187], [6.795, 4.78, 4.731], [9.386, 7.267, 10.687], [4.986, 8.275, 9.609], [2.418, 8.61, 0.268], [9.709, 9.988, 1.394], [6.931, 7.425, 6.172], [5.764, 1.994, 5.904], [4.498, 6.206, 3.475], [5.052, 0.412, 3.427], [2.065, 4.469, 2.988], [6.347, 6.554, 10.416], [9.971, 4.488, 7.548], [6.879, 2.057, 10.463], [4.656, 4.048, 10.485], [8.123, 2.354, 7.796], [7.746, 1.369, 2.287]]}}, "run_times": ["melt and quench on the learned potential PET-MAD-S 1.6, 6 runs (96 to 104 atoms): 3,014 to 6,203 s each on 4 vCPUs (AMD EPYC, Intel Xeon).", "r²SCAN+rVV10 relaxation in VASP, 6 runs (96 to 104 atoms): 310 to 1,153 s each on 16 vCPUs (AMD EPYC, Intel Xeon).", "r²SCAN response to a field in VASP, 4 runs (96 to 104 atoms): 764 to 1,649 s each on 16 vCPUs (AMD EPYC, Intel Xeon).", "r²SCAN+rVV10 force constants in VASP, 4 runs (96 to 104 atoms): 373 to 848 s each on 16 vCPUs (AMD EPYC, Intel Xeon).", "r²SCAN+rVV10 elastic constants in VASP, 6 runs (96 to 104 atoms): 636 to 1,137 s each on 16 vCPUs (AMD EPYC, Intel Xeon).", "HSE06 levels in VASP, 4 runs (96 to 104 atoms): 110 to 167 s each on 16 vCPUs (AMD EPYC, Intel Xeon).", "r²SCAN optical spectrum in VASP, 4 runs (96 to 104 atoms): 297 to 465 s each on 16 vCPUs (AMD EPYC, Intel Xeon).", "r²SCAN response to a field in VASP (again, by damped steps, as the Born charges had missed their sum rule), 3 runs (96 to 104 atoms): 1,152 to 2,399 s each on 16 vCPUs (Intel Xeon)."]}